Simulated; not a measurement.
{"formula": "Sc2Hf2Al", "space_group": "Cmcm", "property": "relaxed structure and formation energy", "method": {"name": "r²SCAN", "program": "dft", "known_error": "On alloys and other crystals with few anions or none in our tests, it missed measured formation enthalpies by 0.05 eV per atom and volumes by 1.5% on average. Its competing phases and elements may have used any of our builds. Put on one zero, their energies agreed within 0.13 meV per atom in nine of ten, but about one magnetic run in fifty ended in another state."}, "notes": ["A learned potential took the relaxation's first steps, and DFT finished it. No distortion of lower symmetry was looked for, except any that an order of spins or orbitals brings, so the crystal may be unstable against one.", "The values with spin–orbit coupling rest on a further run, with no atom moved and the spins started along c. All the others leave it out.", "The hull is built from a list of measured and predicted phases of these elements, in the same method. Most of those were relaxed by a learned potential and then loosely by DFT, which in a few left the potential's cell as it was.", "In our tests the cohesive energies of 22 transition metals missed by 0.4 eV per atom on average, and a compound carries its elements' errors in proportion.", "The states at the Fermi level are averaged over about 0.1 eV.", "A label such as Sc1 counts that element's sites, in the structure's order.", "The formation energy is relative to hcp Sc (ferromagnetic in r²SCAN, unlike the real metal; the moments lower that metal by about 40 meV per Sc atom), hcp Hf and fcc Al.", "Our list of phases has no other structure of this formula, so none was compared."], "caution": "Some of these results are doubtful; see the notes after them.", "values": {"formation_energy_eV_per_atom": -0.155, "energy_above_hull_meV_per_atom": 72, "cohesive_energy_eV_per_atom": 5.03, "band_gap_eV": 0.0, "states_at_fermi_level_per_eV_per_atom": 0.8, "unenhanced_sommerfeld_coefficient_mJ_per_K2_per_mol_of_atoms": 1.89, "density_g_per_cm3": 7.35, "volume_Å3_per_atom": 21.41, "magnetic_order": "antiferromagnetic", "kind_of_order_is_decided_in_this_method": true, "net_moment_μB_per_formula_unit": 0.0, "formation_energy_with_spin_orbit_eV_per_atom": -0.155, "band_gap_with_spin_orbit_eV": 0.0, "states_at_fermi_level_with_spin_orbit_per_eV_per_atom": 0.82, "dimensions_of_bonding": 3, "is_polar": false, "nearest_neighbours_Å": {"Hf–Hf": 3.06, "Hf–Al": 3.07, "Sc–Sc": 3.07}, "neighbours": {"Sc1": "8 Sc (4 at 3.07, 2 at 3.29 and 2 at 3.33 Å), 2 Al at 3.13 Å and 2 Hf at 3.15 Å [cuboctahedron]", "Sc2": "8 Sc (4 at 3.07, 2 at 3.33 and 2 at 3.37 Å), 2 Al at 3.10 Å and 2 Hf at 3.11 Å [cuboctahedron]", "Hf1": "8 Hf (2 at 3.06 and 6 at 3.07 Å) and 4 Al (2 at 3.08 and 2 at 3.09 Å) [cuboctahedron]", "Hf2": "4 Hf (2 at 3.06 and 2 at 3.07 Å), 4 Al at 3.07 Å and 4 Sc (2 at 3.11 and 2 at 3.15 Å) [cuboctahedron]", "Al": "8 Hf (4 at 3.07, 2 at 3.08 and 2 at 3.09 Å) and 4 Sc (2 at 3.10 and 2 at 3.13 Å) [cuboctahedron]"}, "lowest_mixture_of_other_formulas": [{"formula": "Sc3Al", "space_group": "P6_3/mmc", "share_of_atoms": 0.506, "formation_energy_eV_per_atom": -0.295, "structure_is_from": "the Materials Project"}, {"formula": "ScHf15", "space_group": "P-6m2", "share_of_atoms": 0.322, "formation_energy_eV_per_atom": -0.004, "structure_is_by_analogy": true}, {"formula": "Hf4Al3", "space_group": "P6/mmm", "share_of_atoms": 0.171, "formation_energy_eV_per_atom": -0.446, "structure_is_from": "the Materials Project"}], "energy_above_that_mixture_meV_per_atom": 72}, "structure": {"cell": {"a": 4.334, "b": 22.735, "c": 4.346}, "sites": [["Sc", "4c", 0, 0.0544, 0.25], ["Sc", "4c", 0, 0.4433, 0.25], ["Hf", "4c", 0, 0.2504, 0.25], ["Hf", "4c", 0, 0.8452, 0.25], ["Al", "4c", 0, 0.6537, 0.25]], "relaxed_in": "r²SCAN", "before_relaxation": {"source": "a calculated one from the Alexandria database", "space_group": "Cmcm", "cell": {"a": 4.357, "b": 22.618, "c": 4.337}, "sites": [["Sc", "4c", 0, 0.0538, 0.25], ["Sc", "4c", 0, 0.4435, 0.25], ["Hf", "4c", 0, 0.2506, 0.25], ["Hf", "4c", 0, 0.8458, 0.25], ["Al", "4c", 0, 0.6529, 0.25]]}}, "notes_on_the_results": {"notes": ["Only some starts reach its moments, and DFT often gives such a metal moments that the real one lacks, so this one's may not be real."]}, "run_times": {"relaxation_and_ground_state": ["The learned potential PET-MAD, first guess at the structure, which DFT may not use (10 atoms): 12 s on 4 vCPUs (Intel Xeon).", "r²SCAN single point, 19 runs (10 atoms): from 25 s (144 k-points, light settings) to 2.3 min (144 k-points, spin-polarised, light settings) on 4 vCPUs (Intel Xeon), summing to 21 min.", "r²SCAN single point, 5 runs (20 atoms, spin-polarised): from 22 s (80 k-points, light settings) to 2.2 min (240 k-points) on 16 vCPUs, summing to 6.4 min.", "r²SCAN relaxation, 3 runs (spin-polarised): from 28 s (10 atoms, 243 k-points, 7 steps) to 77 s (20 atoms, 240 k-points, 5 steps) on 16 vCPUs, summing to 2.5 min.", "r²SCAN single point with band energies (20 atoms, 240 k-points, bands at 167 k-points, spin-polarised): 2.8 min on 16 vCPUs (Intel Xeon).", "r²SCAN single point with density of states (20 atoms, 48 k-points, 384-point k-mesh for the density of states, spin-polarised): 53 s on 16 vCPUs (Intel Xeon).", "r²SCAN+SOC single point with density of states (20 atoms, 48 k-points, 384-point k-mesh for the density of states): 6.0 min on 16 vCPUs (Intel Xeon).", "Together these used 6.3 vCPU-hours."]}}